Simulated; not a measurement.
{"formula": "LaSi2P6", "space_group": "Cmc2_1", "property": "point defect", "of": {"defect": "Se on P's site", "site": ["P", "8b", 0.2053, 0.1233, 0.0386]}, "method": {"name": "r²SCAN supercell at one k-point, searched from several starting structures in PBEsol, corrected for its size, and set against HSE06's band edges", "program": "VASP 6.6.1, with our DFT code for the band edges and the permittivity, and pydefect 0.10.1 for the correction", "known_error": "Twenty donors' levels were 0.15 eV from measured ones on average, but the seven deeper than 0.1 eV were 0.4 off and the worst 1.4; formation energies were 0.5 eV off for Schottky and Frenkel pairs, nearly all in halides, and a like calculation of neutral oxygen vacancies was 0.8 eV off."}, "notes": ["Charges from +1 to −1 were calculated, in a supercell of 72 atoms whose images lie 10.2 Å apart. There, at one mean-value k-point, away from Γ, VASP relaxed 13 defect structures with PBEsol, and then, with r²SCAN, the best at each charge that the defect held. A relaxation stops, often at its first step in the second functional, once it is predicted to gain under 4 meV more in the first or 8 meV in the second, and that gain is counted. One that runs out of steps may have up to 50 meV left. The size correction (after Kumagai and Oba) uses a static permittivity of 13.4 to 15.2 by axis. Of three sites it is on the one that is lowest at a charge of +1, by 0.76 and 1.70 eV in PBEsol. Its other charges were started only there, and on another site its levels may differ. Of the 16 sites that P has, only three were calculated.", "Only the nearest neighbours are listed, so longer bonds may be left out."], "caution": "Some of these results are doubtful; see the notes after them.", "structure": {"cell": {"a": 10.183, "b": 28.373, "c": 10.474}, "sites": [["La", "4a", 0, 0.0413, 0], ["La", "4a", 0, 0.234, 0.4611], ["La", "4a", 0, 0.31, 0.9804], ["La", "4a", 0, 0.4187, 0.575], ["Si", "8b", 0.1608, 0.0807, 0.3981], ["Si", "8b", 0.1707, 0.4336, 0.2164], ["Si", "8b", 0.1712, 0.1785, 0.1899], ["Si", "8b", 0.1772, 0.1649, 0.8569], ["P", "4a", 0, 0.0429, 0.2981], ["P", "4a", 0, 0.0774, 0.7182], ["P", "4a", 0, 0.1554, 0.7239], ["P", "4a", 0, 0.2267, 0.1732], ["P", "4a", 0, 0.3173, 0.6979], ["P", "4a", 0, 0.3455, 0.3666], ["P", "4a", 0, 0.4257, 0.9362], ["P", "4a", 0, 0.4683, 0.113], ["P", "8b", 0.1537, 0.0478, 0.5964], ["P", "8b", 0.1553, 0.3547, 0.223], ["P", "8b", 0.1604, 0.458, 0.8238], ["P", "8b", 0.1653, 0.2669, 0.6898], ["P", "8b", 0.1995, 0.4707, 0.4014], ["P", "8b", 0.2035, 0.156, 0.3953], ["P", "8b", 0.2053, 0.1233, 0.0386], ["P", "8b", 0.2063, 0.2415, 0.8851]], "relaxed_in": "r²SCAN", "starting_structure": "a calculated one from the Materials Project"}, "values": {"host_band_gap_eV": 1.46, "stable_charges": [1, -1], "transition_levels": [{"charges": "+1/-1", "above_valence_band_eV": 1.18, "below_conduction_band_eV": 0.28}], "formation_energy_with_fermi_level_at_valence_band_top_eV": {"+1": 0.14, "-1": 2.49}, "formation_energy_with_fermi_level_in_mid_gap_eV": 0.87, "growth_for_these_energies": {"favours_the_defect": "most", "chemical_potentials_from_elements_at_0_K_eV": {"Se": -1.19, "P": -0.01}, "in_equilibrium_with": ["solid SiP₂ from the Materials Project", "solid LaPSe (structure by analogy)"]}}, "ground_state": {"method": "r²SCAN", "program": "our DFT code", "energy_above_hull_meV_per_atom": 0, "magnetic_order": "none"}, "notes_on_the_results": {"notes": ["Aligned by the mean electrostatic potential, HSE06's valence-band top lies 0.22 eV below r²SCAN's, and its conduction-band bottom 0.13 eV above r²SCAN's, whose gap is 1.10 eV with the supercell's settings. Unless it is said below, a deep level stays put while those edges move, so its depth changes by that edge's shift.", "The level (+1/−1) takes more than one electron at once (negative U), and there the charge 0 lies 0.22 eV higher by a hydrogen-like estimate.", "At a charge of +1, it has 2 Si at 2.39 Å, where P had 2 Si at 2.26 Å. At a charge of −1, it has 2 Si at 2.38 Å, where P had 2 Si at 2.26 Å.", "Much of the conduction-band bottom lies on La, whose 4f levels r²SCAN misplaces, so the defect's levels are less sure than usual.", "The remaining notes are on the crystal's structure and ground state.", "At its size, the gap in r²SCAN is typically 20 to 40% too narrow, by our tests, and can be under half the real one."]}, "run_times": {"this_property": ["Our DFT code, r²SCAN single point (72 atoms, 15 k-points): 26 s on 16 vCPUs (AMD EPYC).", "Our DFT code, HSE06 single point with band energies (72 atoms, 6 k-points, bands at 3 k-points): 45 min on 32 vCPUs (AMD EPYC).", "Our DFT code, r²SCAN single point with band energies (72 atoms, 15 k-points, bands at 4 k-points): 34 s on 16 vCPUs (AMD EPYC).", "Our DFT code, r²SCAN DFPT Γ-point phonons, permittivity and Born charges with their ground state (72 atoms, 3×3×3 k-mesh, further k-points of its own for the field's response): 34 min on 16 vCPUs (AMD EPYC).", "pydefect, finite-size charge corrections, 12 runs: 2 to 3 s each on 4 vCPUs, summing to 33 s.", "Its runs, timed or not, include those on the perfect crystal, and any on an element, but not those behind its hull of competing phases."]}}